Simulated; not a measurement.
{"formula": "Ag3Sn", "space_group": "Pmmn", "property": "dilute substitutional solute", "of": {"solute": "Pd"}, "method": {"name": "r²SCAN supercell, relaxed in a fixed cell and corrected for its strain", "program": "dft", "known_error": "In pure non-magnetic metals, plain r²SCAN missed 22 measured heats of solution by 0.13 eV on average and up to 0.5, 32 changes of volume by 0.6 Å³ and up to 3.8, with transition metals' the worst, and 18 bindings with a vacancy by 0.07 eV and up to 0.2, and all three heats at saturation were 0.3 to 0.7 eV too high; no compound was checked."}, "notes": ["One atom of Pd took the place of one of Ag or Sn in a supercell of 48 atoms that repeats every 9.3 Å, and the atoms were relaxed in the fixed cell. Each of three unlike sites was calculated.", "No site between the atoms was calculated. Each relaxation kept its starting symmetry, so a lower form with less would have been missed. Zero-point motion and the entropy of vibrations are left out.", "An element's sites are numbered in the order in which the structure lists them.", "The values leave out spin–orbit coupling.", "The remaining notes are on the crystal's structure and ground state.", "r²SCAN puts grey tin, the reference for Sn, about 0.1 eV per atom too far below white tin, the metal (against the real difference in Mehl et al., arXiv:2010.07168). So a metal's formation energy can be about 0.1 eV too high for each Sn atom, as our fit to measured intermetallics also finds, with a wide scatter. That changes its energy above the hull only where elemental Sn is a competing phase."], "values": {"replaces": "Ag", "site": ["Ag", "4e", 0.25, 0.0004, 0.6623], "heat_of_solution_from_its_element_eV": -0.71, "chemical_potential_of_the_replaced_atom_for_that_heat_from_its_element_eV": 0.0, "heat_of_solution_at_saturation_eV": 0.3, "change_of_volume_Å3_per_solute_atom": -4.4}, "structure": {"origin_choice": 2, "cell": {"a": 4.801, "b": 6.005, "c": 5.219}, "sites": [["Ag", "2a", 0.25, 0.25, 0.1731], ["Ag", "4e", 0.25, 0.0004, 0.6623], ["Sn", "2b", 0.25, 0.75, 0.1679]], "relaxed_in": "r²SCAN", "starting_structure": "a measured one from the Crystallography Open Database"}, "ground_state": {"method": "r²SCAN", "program": "dft", "energy_above_hull_meV_per_atom": 19, "magnetic_order": "none"}, "notes_on_the_results": {"notes": ["Its heat of solution on Ag2 is −0.71 eV, counted from fcc Pd (space group Fm-3m, ferromagnetic in r²SCAN, unlike the real metal; the moments lower it by about 10 meV per atom), so dissolving it gives off heat. That is for the growth of the host that favours the solute most, with a chemical potential, counted from the element at 0 K, of 0.00 eV for Ag, in equilibrium with elemental Sn. It would be −0.70 eV on Ag1 and −0.16 eV on Sn, in the growth that favours each. At saturation the heat on Ag2 is 0.30 eV, with chemical potentials, counted from the elements at 0 K, of −1.01 eV for Pd and 0.00 eV for Ag, in equilibrium with elemental Ag and solid PdSn₂ (structure by analogy). The higher that is, the less dissolves.", "Relaxing moves the nearest atoms: 8 Ag by 0.01 Å outwards on average; 4 Sn by 0.12 Å inwards on average. By the cell's stress and the host's bulk modulus, each atom of Pd would shrink the crystal by 4.4 Å³, or 23% of a mean atom's volume. The Pd has next to no moment."]}, "run_times": {"this_property": ["Choice of a supercell: 3 s on 16 vCPUs (Intel Xeon).", "r²SCAN single point, 11 runs: from 12 s (8 atoms, 1,134 k-points) to 5.1 min (48 atoms, 189 k-points) on 16 vCPUs (AMD EPYC), summing to 23 min.", "r²SCAN relaxation in a fixed cell, 6 runs (48 atoms, 18 k-points): from 34 s (3 steps) to 69 s (4 steps) on 16 vCPUs (AMD EPYC), summing to 4.9 min.", "Together these used 7.5 vCPU-hours.", "Its runs, timed or not, include those on the perfect crystal, but not any shared ones behind its elements' energies and its competing phases."]}}